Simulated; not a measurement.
{"formula": "Mn3Cr2Si3O12", "space_group": "Ia-3d", "property": "relaxed structure and formation energy", "method": {"name": "r²SCAN+U (U = 1.7 eV on Mn and 1 eV on Cr)", "program": "dft", "known_error": "On oxides and halides with a U in our tests, it missed measured formation enthalpies by 0.03 eV per atom and volumes by 1% on average. Its competing phases and elements may have used any of our builds. Put on one zero, their energies agreed within 0.13 meV per atom in nine of ten, but about one magnetic run in fifty ended in another state."}, "notes": ["A learned potential took the relaxation's first steps, and DFT finished it. No distortion of lower symmetry was looked for, except any that an order of spins or orbitals brings, so the crystal may be unstable against one.", "The hull is built from a list of measured and predicted phases of these elements, in the same method. Most of those were relaxed by a learned potential and then loosely by DFT, which in a few left the potential's cell as it was.", "The energies of the metals with a U, and of O₂, F₂ and Cl₂, each have a shift that is fitted to measured formation enthalpies.", "The formation energy is relative to Mn's fitted energy, Cr's fitted energy, diamond Si and O₂'s fitted energy.", "Our list of phases has no other structure of this formula, so none was compared.", "In our tests on oxides, the gap in r²SCAN with a U missed measured ones by 0.5 eV on average, and was about as often too wide as too narrow.", "r²SCAN+U can choose the wrong magnetic order, or give one to a crystal that really has none."], "values": {"formation_energy_eV_per_atom": -2.628, "energy_above_hull_meV_per_atom": 14, "band_gap_eV": 3.28, "gap_is_direct": true, "least_direct_gap_eV": 3.28, "density_g_per_cm3": 4.43, "volume_Å3_per_atom": 10.22, "magnetic_order": "ferromagnetic", "kind_of_order_is_decided_in_this_method": true, "net_moment_μB_per_formula_unit": 21.0, "dimensions_of_bonding": 3, "is_polar": false, "nearest_neighbours_Å": {"Si–O": 1.64, "Cr–O": 1.98, "Mn–O": 2.28}, "neighbours": {"Mn": "8 O (4 at 2.28 and 4 at 2.41 Å)", "Cr": "6 O at 1.98 Å [CrO₆ octahedron]", "Si": "4 O at 1.64 Å [SiO₄ tetrahedron, angles 101 to 114°]", "O": "1 Si at 1.64 Å, 1 Cr at 1.98 Å (Si–O–Cr 131°) and 2 Mn at 2.28 and 2.41 Å"}, "shortest_distances_of_other_pairs_Å": {"Mn–Si": 2.95, "Mn–Cr": 3.29, "Cr–Si": 3.29, "Mn–Mn": 3.61, "Si–Si": 3.61}, "lowest_mixture_of_other_formulas": [{"formula": "MnSiO3", "space_group": "P-1", "share_of_atoms": 0.5, "formation_energy_eV_per_atom": -2.711, "structure_is_from": "the Materials Project"}, {"formula": "MnCr2O4", "space_group": "Fd-3m", "share_of_atoms": 0.35, "formation_energy_eV_per_atom": -2.337, "structure_is_from": "the Materials Project"}, {"formula": "SiO2", "space_group": "P3_221", "share_of_atoms": 0.15, "formation_energy_eV_per_atom": -3.12, "structure_is_from": "the Materials Project"}], "energy_above_that_mixture_meV_per_atom": 14}, "measured": ["Measured: volume 10.22 Å³/atom (diffraction)."], "structure": {"cell": {"a": 11.782}, "sites": [["Mn", "24c", 0.125, 0, 0.25], ["Cr", "16a", 0, 0, 0], ["Si", "24d", 0.375, 0, 0.25], ["O", "96h", 0.036, 0.0509, 0.6558]], "relaxed_in": "r²SCAN+U (U = 1.7 eV on Mn and 1 eV on Cr)", "before_relaxation": {"source": "a calculated one from the Materials Project", "space_group": "Ia-3d", "cell": {"a": 11.936}, "sites": [["Mn", "24c", 0.125, 0, 0.25], ["Cr", "16a", 0, 0, 0], ["Si", "24d", 0.375, 0, 0.25], ["O", "96h", 0.0358, 0.0509, 0.6564]]}}, "notes_on_the_results": {"notes": ["Through its 8 O, Mn shares edges with 4 Mn, 4 Cr and 2 Si, and corners with 4 Si. Through its 6 O, Cr shares edges with 6 Mn, and corners with 6 Si. Through its 4 O, Si shares edges with 2 Mn, and corners with 4 Mn and 4 Cr.", "The relaxed crystal is itself among the listed phases, one from the Materials Project, and the Materials Project or the COD lists a sample in its space group.", "Occupations of the d shells' natural orbitals, out of 1 for each spin, with U = 1 eV on Cr and 1.7 eV on Mn: Mn, majority 1.00 × 5 and minority 0.07, 0.06, 0.05, 0.03, 0.01; Cr, majority 0.98 × 3, 0.29 × 2 and minority 0.23 × 2, 0.09 × 2, 0.07.", "The band gap is direct, at Γ. Both edges of the gap belong to the majority spin."]}, "run_times": {"relaxation_and_ground_state": ["The learned potential PET-OMat, first guess at the structure, which DFT may not use (80 atoms): 7 s on 4 vCPUs (Intel Xeon).", "r²SCAN+U single point, 79 runs (spin-polarised): from 12 s (80 atoms, 2×2×2 k-mesh, light settings) to 1.7 min (80 atoms, 4×4×4 k-mesh) on 16 vCPUs (AMD EPYC), summing to 30 min.", "r²SCAN+U relaxation (80 atoms, 3×3×3 k-mesh, spin-polarised, 5 steps): 38 s on 16 vCPUs (AMD EPYC).", "r²SCAN+U single point with band energies, 3 runs (80 atoms, 4×4×4 k-mesh, spin-polarised): from 32 s (bands at 8 k-points) to 57 s (bands at 11 k-points) on 16 vCPUs (AMD EPYC), summing to 2.4 min.", "Together these used 8.7 vCPU-hours."]}}